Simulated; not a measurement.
{"formula": "CsRbPbBr4", "space_group": "I4mm", "property": "refractive index and optical absorption", "method": {"name": "r²SCAN+rVV10 by independent particles, moved to HSE06's gap, without excitons, local fields, phonons or spin–orbit coupling", "program": "dft", "known_error": "In our tests on 54 crystals with direct gaps over 1.2 eV, it missed the refractive index measured below the gap by 3% on average, while Abbe numbers were about a quarter too high, and absorption near the edge was often only half the measured."}, "notes": ["If p, d or f levels of Pb form a band edge, spin–orbit coupling mixes them, which can shrink the spread between polarisations.", "The onsets share the error of HSE06's gap. In our tests on ten halides of Tl or Pb, HSE06 without spin–orbit coupling missed the measured gap by 0.3 eV on average, either way.", "If this is a halide perovskite, its gap with the coupling is far too narrow: in our tests by 0.5 eV with germanium, and in static cubic cells by 1.1 to 2.1 with tin and 1.5 with lead.", "Coordinates of k are in the reciprocal axes of the conventional cell.", "The remaining notes are on the crystal's structure and ground state.", "Without spin–orbit coupling, the gap in r²SCAN+rVV10 of a halide of Tl or Pb is typically about 10% too narrow.", "With spin–orbit coupling a gap in r²SCAN+rVV10 is usually too narrow, so it needn't be nearer the real one than the gap without."], "caution": "Some of these results are doubtful; see the notes after them.", "values": {"refractive_index_at_long_wavelengths": 1.88, "electronic_permittivity": 3.55, "refractive_index_at_589_nm": 2.0, "refractive_index_at_589_nm_by_polarisation": {"across c": 2.04, "along c": 1.9}, "birefringence_at_long_wavelengths": 0.067, "birefringence_at_589_nm": 0.136, "abbe_number": 7.6, "onset_of_direct_absorption_at_1_per_μm_eV": 2.78, "onset_above_band_gap_eV": 0.0, "onset_of_direct_absorption_at_10_per_μm_eV": 3.39, "direct_absorption_at_589_nm_per_μm": 0, "efficiency_of_an_ideal_solar_cell_0.5_μm_thick_by_direct_absorption_percent": 7.3}, "structure": {"cell": {"a": 5.829, "c": 17.626}, "sites": [["Cs", "2a", 0, 0, 0], ["Rb", "2a", 0, 0, 0.2745], ["Pb", "2a", 0, 0, 0.6364], ["Br", "2a", 0, 0, 0.4653], ["Br", "2a", 0, 0, 0.8038], ["Br", "4b", 0, 0.5, 0.143]], "relaxed_in": "r²SCAN+rVV10", "starting_structure": "a calculated one from the Alexandria database"}, "ground_state": {"method": "r²SCAN+rVV10", "program": "dft", "energy_above_hull_meV_per_atom": 61, "magnetic_order": "none"}, "notes_on_the_results": {"notes": ["Every transition is moved up by 0.31 eV, which makes the least direct gap 2.78 eV, as in HSE06. That is also its band gap.", "The transition across r²SCAN+rVV10's least direct gap, at the zone-boundary point k = (0.5, 0.5, 0), is allowed: its Kane energy 2|p|²/m is 3.85 eV, as a mean over polarisations (5.8 across c and 0.00 along c). Another strong transition lies only 0.09 eV higher, and isn't counted.", "Some polarisation reaches 1 per μm at 2.78 eV, and at 3.99 eV all of them do, a spread of 1.21 eV. By axis, it is first reached at 2.78 eV across c and 3.99 eV along c.", "Up to 10 eV, the mean ε₂, smoothed by 0.1 eV, has peaks of 2.2 at 4.0 eV, 4.7 at 5.4 eV and 3.1 at 8.4 eV.", "Sunlight (AM1.5G) offers 3.2 mA/cm² above the band gap of 2.78 eV, of which a film 500 nm thick on a mirror, with no reflection at its front, absorbs 3.2. With only the radiative loss of a perfect absorber with that gap, a film's efficiency would be 7.3%.", "Spin–orbit coupling, which is left out, narrows the least direct gap by 0.88 eV, and may move the onsets by as much. The absorption at 589 nm could then be much stronger. The Abbe number would be lower, with the edge so near to blue light. A solar cell's efficiency could be far from this one."]}, "run_times": {"this_property": ["HSE06 single point with band energies (7 atoms, 32 k-points, bands at 1 k-point): 12 s on 16 vCPUs (Intel Xeon).", "r²SCAN+rVV10 single point with independent-particle optics (7 atoms, 75 k-points, 80 bands, k·p interpolation between the k-points): 37 s on 4 vCPUs (Intel Xeon).", "r²SCAN+rVV10 single point with independent-particle optics (7 atoms, 75 k-points, 1 k-point for the optics, 17 empty bands): 29 s on 4 vCPUs (Intel Xeon).", "Together these used 7.6 vCPU-minutes."]}}